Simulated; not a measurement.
{"formula": "SrAg2GaAl", "space_group": "Imm2", "property": "optical response and colour of a metal", "method": {"name": "r²SCAN", "program": "dft", "known_error": "In our tests on 21 metals, its reflectance near 633 nm missed the measured one by 4 percentage points in the median, but by 19 to 28 in copper, TiN and AuAl₂, and in an earlier test by 38 in VN."}, "notes": ["The spectrum is that of independent particles, without local fields or spin–orbit coupling. The free electrons' damping isn't calculated, but taken as 0.1 eV. The transitions between bands are smeared by 0.1 eV, and their lifetimes, which would smooth peaks and dips, are left out.", "A reflectance is a flat surface's at normal incidence, and the colour is that of its mirror reflection in daylight. They and ε are means over polarisations. The film is free-standing and has that mean ε, and the sunlight is AM1.5G. The sphere is far smaller than the wavelength, and a value for a range is a mean over photon energy.", "r²SCAN puts the filled d bands of Ag too high, so any transitions from them begin too low, in a true metal by some tenths of an eV.", "The lowest plasmon is taken as the first energy at which ε₁ rises through zero with an ε₂ under 2, or under 5 if that zero is sharp. The strongest peak of energy loss can lie far higher. Over 8 eV ε₁ often grazes zero, so the plasmon can be many eV wide, and another zero could have counted. Its energy hasn't been tested against measurement."], "structure": {"cell": {"a": 4.443, "b": 4.542, "c": 10.969}, "sites": [["Sr", "2a", 0, 0, 0], ["Ag", "2a", 0, 0, 0.3839], ["Ag", "2b", 0, 0.5, 0.7347], ["Ga", "2a", 0, 0, 0.6211], ["Al", "2b", 0, 0.5, 0.2492]], "relaxed_in": "r²SCAN", "starting_structure": "a calculated one from the Alexandria database"}, "values": {"unscreened_plasma_energy_of_free_electrons_eV": 5.14, "least_unscreened_plasma_energy_over_polarisations_eV": 4.77, "polarisation_of_plasmon_and_onset": "along b", "lowest_plasmon_eV": 11.4, "interband_onset_eV": null, "reflectance_percent": {"450 nm": 65, "550 nm": 62, "633 nm": 64, "650 nm": 64}, "permittivity_at_633_nm": {"ε1": -6.3, "ε2": 22}, "interband_ε2": {"0.5 eV": 16, "0.75 eV": 28, "1 eV": 27, "1.25 eV": 20, "1.5 eV": 24, "2 eV": 22, "3 eV": 6.7, "5 eV": 4.4}, "plasmonic_quality_−ε1/ε2_at_633_nm": 0.28, "colour_CIELAB": {"L*": 84, "a*": -1, "b*": -1, "C*": 2}, "sunlight_absorbed_by_an_opaque_piece_percent": 36, "daylight_through_a_10_nm_film_percent": 22, "width_of_hyperbolic_range_eV": 0.0, "absorption_of_a_small_sphere_in_water_um2_per_um3": {"400 to 700 nm": 20, "700 to 1350 nm": 5.2}, "mean_interband_ε2_from_800_to_2500_nm": 24}, "ground_state": {"method": "r²SCAN", "program": "dft", "energy_above_hull_meV_per_atom": 55, "magnetic_order": "none"}, "notes_on_the_results": {"notes": ["The free electrons' plasma energy is 5.14 eV (4.8 along a, 5.4 along b and 5.2 along c). The plasmon is given for light polarised along b, where the crystal conducts best. With the transitions between bands, the lowest plasmon lies at 11.40 eV, where that polarisation's ε₁ rises through zero and ε₂, with the free electrons' part, is 0.87.", "Up to 8 eV, the mean ε₂ of the transitions between bands has local peaks of 29 at 0.9 eV and 27 at 1.6 eV. For light polarised along b, the ε₂ of the transitions between bands is already over 1 at 0.3 eV, the lowest energy that is looked at, so no onset is given. A clear window, in which it stays under 1 just above the plasmon, is looked for only where the plasmon lies under 5 eV.", "At 633 nm, by axis, ε is 0.57 + 33i along a, −7.5 + 19i along b and −12 + 15i along c. Depending on the polarisation, it reflects 61% along a, 62% along b and 68% along c, a contrast of 7 points.", "The absorption of a small sphere of it in water has no strong, clear peak between 0.5 and 5 eV, but rises to 116 μm² per μm³ by 5 eV. The sphere's plasmon needs ε₁ near −3.5 and a small ε₂.", "From 1.16 eV to 1.96 eV, ε₁ is negative for one polarisation and positive for another. But to count as hyperbolic it has to be larger in size than ε₂ in both, and no such range is 0.05 eV wide. Within that stretch it comes nearest at 1.63 eV, where ε is 15 + 28i along a, −6.8 + 26i along b and −14 + 27i along c."]}, "run_times": {"this_property": ["r²SCAN single point with independent-particle optics (5 atoms, 576 k-points, 70 bands, k·p interpolation between the k-points): 69 s on 4 vCPUs (AMD EPYC)."]}}